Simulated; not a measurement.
{"formula": "K2Na3InO4", "space_group": "Pnnm", "property": "band gap", "method": {"name": "HSE06, without phonons or spin–orbit coupling, but for the values that name the coupling", "program": "dft", "known_error": "In our tests on 31 oxides and halides of Zn, Cd, Ga, In, Ge, Sn or Sb, HSE06's gap was nearly always narrower than the measured one, by 0.55 eV on average."}, "structure": {"cell": {"a": 9.212, "b": 9.504, "c": 7.533}, "sites": [["K", "4e", 0, 0, 0.2438], ["K", "4g", 0.2667, 0.2637, 0], ["Na", "4g", 0.2629, 0.925, 0], ["Na", "8h", 0.0175, 0.3495, 0.2487], ["In", "4g", 0.2274, 0.6284, 0], ["O", "4g", 0.0578, 0.778, 0], ["O", "4g", 0.4314, 0.7234, 0], ["O", "8h", 0.1994, 0.5164, 0.2327]], "relaxed_in": "r²SCAN", "starting_structure": "a measured one from the Crystallography Open Database"}, "values": {"band_gap_eV": 3.51, "gap_type": "direct", "valence_top_at": "Γ", "conduction_bottom_at": "Γ", "least_direct_gap_eV": 3.51, "band_gap_with_spin_orbit_eV": 3.51}, "ground_state": {"method": "r²SCAN", "program": "dft", "energy_above_hull_meV_per_atom": 0, "band_gap_eV": 2.59, "magnetic_order": "none"}, "notes_on_the_results": {"notes": ["Spin–orbit coupling doesn't change the gap in r²SCAN on this structure, and so is taken not to change HSE06's."]}, "run_times": {"this_property": ["HSE06 single point with band energies (40 atoms, 3×3×3 k-mesh, bands at 7 k-points): 49 s on 32 vCPUs (AMD EPYC).", "r²SCAN+SOC single point with band energies (40 atoms, 3×3×3 k-mesh, with a search for the band edges over many further k-points): 39 s on 16 vCPUs (AMD EPYC).", "Together these used 37 vCPU-minutes.", "Of these, the runs added for a study of the band edges with spin–orbit coupling (methods run: r²SCAN+SOC) used 10 vCPU-minutes.", "A calculation may also rest on runs that weren't added for it."]}}